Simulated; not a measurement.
{"formula": "Sr2Pd4AuGe3", "space_group": "P-4m2", "property": "Bader charges", "method": {"name": "r²SCAN, with Bader's analysis of the density", "program": "our DFT code", "known_error": "In our tests on over 100 crystals, our DFT code's and VASP's mean charges of an element differed by 0.01 e in the median, and by about 0.3 e at most, in perchlorates, where our DFT code's match a calculation with all the electrons."}, "notes": ["Sites are numbered by element in the order of the structure's list, and are given only where an element's atoms differ by 0.05 e or more.", "A Bader charge is not an oxidation state: in a salt it's usually smaller, and in an alloy it also counts how the atoms share the space.", "Our own script averages the atoms' charges, and gives any maximum of the density on a bond between two like atoms of a non-metal or metalloid to those atoms.", "Electrons between the atoms, as in an electride, count as an atom's unless the density has a maximum there.", "The values leave out spin–orbit coupling."], "structure": {"cell": {"a": 4.418, "c": 10.331}, "sites": [["Sr", "2g", 0, 0.5, 0.2548], ["Pd", "1a", 0, 0, 0], ["Pd", "1b", 0.5, 0.5, 0], ["Pd", "2g", 0, 0.5, 0.6457], ["Au", "1c", 0.5, 0.5, 0.5], ["Ge", "1d", 0, 0, 0.5], ["Ge", "2g", 0, 0.5, 0.8825]], "relaxed_in": "r²SCAN", "starting_structure": "a calculated one from the Alexandria database"}, "values": {"mean_charges_e": {"Sr": 1.44, "Pd": -0.59, "Au": -0.55, "Ge": 0.02}, "charges_of_unlike_sites_e": {"Ge1": -0.04, "Ge2": 0.05}, "mean_basin_volumes_Å3": {"Sr": 18.2, "Pd": 21.3, "Au": 23.0, "Ge": 19.0}}, "ground_state": {"method": "r²SCAN", "program": "our DFT code", "energy_above_hull_meV_per_atom": 51, "magnetic_order": "none"}, "run_times": {"this_property": ["Our DFT code, r²SCAN single point with Bader charges (10 atoms, 432 k-points): 47 s on 4 vCPUs (Intel Xeon)."]}}